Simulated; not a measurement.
{"formula": "C5H16CrN2O4", "space_group": "P-1", "property": "orbital make-up of the electronic states", "method": {"name": "r²SCAN+rVV10, with Löwdin's projections of the states", "program": "our DFT code", "known_error": "In our tests on 61 crystals, our DFT code and VASP agreed within 0.05 eV on a centre and 1 point on a share nine times in ten, but another choice of orbitals often changes a share by 10 to 60% of itself, and typically moves a centre by 0.1 eV, or by 0.3 for an early metal's d and 0.7 for a metal's p."}, "notes": ["Our DFT code projects the states on free atoms' orbitals, made orthogonal by Löwdin's method, and our own script averages over energy, so counts and shares are approximate.", "A shell's centre is the mean energy of the middle 80% of its filled states, over all its element's atoms, and its marks are the means around their 10% and 90% points. Its count includes its share of the bonds, so a formally empty shell has one too.", "Energies are from the valence-band top, and states are counted down to −12 eV. A shell may have gaps between its marks, so its centre is a mean and needn't be a level. Weight in a distant band can pull a mark far out, and the centre too.", "The shares of the highest filled and the lowest empty state are means over any states that are degenerate with them. Those within 0.3 eV can differ, since a flatter band nearby can outweigh that state.", "The rest of the states lies in shells that aren't named, such as most elements' outer s, or in no orbital, as between the atoms. Most metals' empty p shells aren't projected on, so their neighbours' counts and shares take in part of that weight.", "The remaining notes are on the crystal's structure and ground state.", "In a crystal of molecules, the gap in r²SCAN+rVV10 was typically 35 to 45% narrower than by G₀W₀ in our tests."], "caution": "Some of these results are doubtful; see the notes after them.", "structure": {"cell": {"a": 5.617, "b": 9.031, "c": 9.488, "alpha": 110.02, "beta": 103.26, "gamma": 92.88}, "sites": [["N", "2i", 0.0421, 0.0476, 0.3391], ["N", "2i", 0.1214, 0.4944, 0.8384], ["H", "2i", 0.0093, 0.8519, 1.0027], ["H", "2i", 0.059, 0.0526, 0.661], ["H", "2i", 0.0663, 0.5211, 0.1687], ["H", "2i", 0.1271, 0.1169, 0.4548], ["H", "2i", 0.1174, 0.4026, 0.4888], ["H", "2i", 0.1594, 0.3878, 0.7641], ["H", "2i", 0.1777, 0.0061, 0.2825], ["H", "2i", 0.2172, 0.5116, 0.9519], ["H", "2i", 0.234, 0.3101, 0.0945], ["H", "2i", 0.2398, 0.9501, 0.8475], ["H", "2i", 0.25, 0.822, 0.6614], ["H", "2i", 0.2602, 0.1318, 0.1295], ["H", "2i", 0.2637, 0.49, 0.3833], ["H", "2i", 0.2949, 0.5925, 0.7103], ["H", "2i", 0.3412, 0.7135, 0.9079], ["H", "2i", 0.3568, 0.3168, 0.4125], ["Cr", "2i", 0.4541, 0.7691, 0.2755], ["C", "2i", 0.0055, 0.2736, 0.2397], ["C", "2i", 0.1295, 0.2119, 0.1067], ["C", "2i", 0.1277, 0.8648, 0.7366], ["C", "2i", 0.2039, 0.6347, 0.8038], ["C", "2i", 0.1966, 0.3772, 0.3896], ["O", "2i", 0.2384, 0.2117, 0.6576], ["O", "2i", 0.3256, 0.7996, 0.4162], ["O", "2i", 0.3569, 0.585, 0.1482], ["O", "2i", 0.3823, 0.8973, 0.1918]], "relaxed_in": "r²SCAN+rVV10", "starting_structure": "a measured one from the Crystallography Open Database"}, "values": {"filled_shells": {"N 2p": {"electrons_per_atom": 4.1, "centre_eV": -6.54, "lower_mark_eV": -9.0, "upper_mark_eV": -2.8}, "H 1s": {"electrons_per_atom": 0.7, "centre_eV": -5.5, "lower_mark_eV": -11.2, "upper_mark_eV": -2.2}, "Cr 3d": {"electrons_per_atom": 3.9, "centre_eV": -3.07, "lower_mark_eV": -3.7, "upper_mark_eV": -2.6}, "C 2p": {"electrons_per_atom": 3.1, "centre_eV": -4.1, "lower_mark_eV": -8.5, "upper_mark_eV": -1.8}, "O 2p": {"electrons_per_atom": 4.7, "centre_eV": -1.57, "lower_mark_eV": -3.5, "upper_mark_eV": -0.1}}, "shares_within_0.3_eV_of_the_valence_band_top_percent": {"O 2p": 93, "N 2p": 3, "C 2p": 2, "H 1s": 1, "the rest": 1}, "shares_within_0.3_eV_of_the_conduction_band_bottom_percent": {"Cr 3d": 54, "O 2p": 38, "H 1s": 2, "N 2p": 1, "the rest": 5}, "shares_of_the_highest_filled_state_percent": {"O 2p": 90, "C 2p": 4, "N 2p": 4, "H 1s": 1, "the rest": 1}, "shares_of_the_lowest_empty_state_percent": {"Cr 3d": 54, "O 2p": 36, "H 1s": 4, "C 2p": 1, "the rest": 6}}, "ground_state": {"method": "r²SCAN+rVV10", "program": "our DFT code", "energy_above_hull_meV_per_atom": 122, "magnetic_order": "none"}, "notes_on_the_results": {"notes": ["What a shell has below the lowest energy that is counted, as in the 2s bands of N, O and F, is left out, so its count can be short. That limit may run through a band here, so the marks and centres of H 1s may depend on it.", "The remaining notes are on the crystal's structure and ground state.", "Its volume ends 5% smaller than in the measured structure from which it began. The calculation leaves out thermal and zero-point expansion."]}, "run_times": {"this_property": ["Our DFT code, r²SCAN+rVV10 single point with density of states (56 atoms, 45 k-points, 490-point k-mesh for the density of states): 2.6 min on 16 vCPUs (Intel Xeon)."]}}